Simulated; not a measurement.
{"formula": "TlErF4", "space_group": "Cmcm", "property": "band gap", "method": {"name": "HSE06, without phonons or spin–orbit coupling, but for the values that name the coupling", "program": "our DFT code"}, "notes": ["HSE06's band edges were sought on its k-mesh, at points where the ground state's bands lie at or near their edges, and where its own levels pointed to a narrower gap. So a place that symmetry doesn't fix is usually taken from those bands, and is only rough.", "Real 4f levels can lie within the gap, and absorb light below it.", "In our tests on five halides of Tl or Pb, HSE06's gap with the coupling was 0.4 to 1.0 eV narrower than the measured one.", "Coordinates of k are in the reciprocal axes of the conventional cell.", "The remaining notes are on the crystal's structure and ground state.", "Er is calculated as trivalent, with its 4f electrons held in the core, so their moment and levels are left out. Its PAW file is pslibrary's, regenerated with an added f projector that was set by agreement with VASP.", "The ground state's values with spin–orbit coupling are our DFT code's without it, plus the changes that VASP finds in r²SCAN, since our DFT code can't add it with our PAW files that hold 4f electrons in the core."], "caution": "The crystal's structure or ground state is in some doubt; see the notes after the results.", "structure": {"cell": {"a": 4.304, "b": 13.144, "c": 8.328}, "sites": [["Tl", "4c", 0, 0.2706, 0.25], ["Er", "4a", 0, 0, 0], ["F", "4b", 0, 0.5, 0], ["F", "4c", 0, 0.0434, 0.25], ["F", "8f", 0, 0.1562, 0.5615]], "relaxed_in": "r²SCAN", "starting_structure": "a calculated one, made by putting other elements into a structure from the Materials Project or the Crystallography Open Database and relaxing it with the learned potential PET-OMat"}, "values": {"band_gap_eV": 5.41, "gap_type": "indirect", "valence_top_at": "near k = (0.37, 0.08, 0)", "conduction_bottom_at": "zone-boundary point k = (0, 1, 0)", "least_direct_gap_eV": 5.72, "least_direct_gap_at": "zone-boundary point k = (0, 1, 0)", "band_gap_with_spin_orbit_eV": 5.29, "least_direct_gap_with_spin_orbit_eV": 5.6}, "ground_state": {"method": "r²SCAN", "program": "our DFT code", "energy_above_hull_meV_per_atom": 84, "band_gap_eV": 4.65, "band_gap_with_spin_orbit_eV": 4.53, "magnetic_order_without_4f_moments": "none"}, "notes_on_the_results": {"notes": ["The gap with spin–orbit coupling is HSE06's, less the 0.12 eV that the coupling takes from the gap in VASP's r²SCAN on this structure. That is only an estimate, and may be too wide, since VASP's band edges weren't searched for. The least direct gap with it is estimated in the same way. The coupling can't be added in our DFT code, since our PAW files with 4f electrons in the core are only scalar-relativistic.", "The remaining notes are on the crystal's structure and ground state.", "Another structure of this formula, one from Alexandria in space group Cmcm too but with its atoms arranged differently, lies 15 meV per atom below the crystal.", "The ground state's band edges weren't searched for again with spin–orbit coupling, so its gap with that may be too wide."], "on_the_method": {"known_error": "In our tests on ten ionic halides to which it gave 4 to 6 eV, HSE06 was 1.1 to 2.6 eV narrower than the measured band gap."}}, "run_times": {"this_property": ["Our DFT code, HSE06 single point with band energies (12 atoms, 36 k-points, bands at 3 k-points): 55 s on 16 vCPUs (Intel Xeon)."]}}